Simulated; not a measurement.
{"material": "amorphous SiO₂/largely crystalline HfO₂ with an oxide layer of 50% Ce and 50% Zr", "family": "dipole layers between amorphous silica and largely crystalline hafnia", "design": {"dopant": "Ce", "codopant": "Zr", "share": 50}, "added_cations_1e14_per_cm2": {"Ce": 3.63, "Zr": 3.63}, "method": "Learned potentials made this structure. NEP89 quenched the two films, and PET-MAD relaxed them, and then, with every mass set to 25 u, melted the middle of the stack at 5000 K, held it at 3200 K for 4.5 ps, cooled it to 1400 K in 9 ps and then to 100 K, and relaxed it. r²SCAN at 500 eV (PAW, Γ point, dipole correction) then relaxed it for up to 12 steps, towards 0.12 eV/Å. Atoms tagged 0 stayed where the potentials put them, and those tagged 2 moved as one body. The undoped stacks' and crystalline oxides' values were calculated beforehand in the DFT code, with the same PAW files. A threshold shift is the vacuum step of a blank, which is the same stack with a layer of HfO₂, less this stack's.", "check_against_measurements": "This method missed its check: for six elements, differences between mean shifts were 0.32 V off, where 0.25 was allowed and predicting no change gives 0.44. That supports a large change's direction, and not its size. The other quantities are unchecked. No measured shift was compared for Ce. No measured shift was compared for Zr.", "limits": "There is no silicon channel, gate metal or fixed charge, and the layer was put at the interface by hand. The potentials have no explicit long-range electrostatics. PET-MAD's energies favour large dipoles more than r²SCAN's do, so it probably exaggerates differences between layers. The slab's free faces can set its gap. The melt's height is fixed by an assumed volume for each oxide, which the added thickness mostly repeats.", "note": "This is one small glass. Its step scatters from glass to glass by 0.6 to 1.2 V, depending on the layer, so only the mean of many is a prediction. A state's shares are as the DFT code divides it among the atoms, and another division would give other shares.", "zero_of_the_shifts": "The blank only adds HfO₂ to HfO₂, which should shift nothing, yet its vacuum step lies 0.26 ± 0.05 V from that of the stack with no layer, for an unknown cause. So the zero of these shifts is unsure by about that much, and those from the blank were mostly more negative than the measured ones.", "threshold_shift_of_all_cells_V": {"mean": -0.404, "standard_error": 0.06, "cells": 124, "mean_from_the_stack_with_no_layer": -0.144}, "r2SCAN": {"vacuum_step_hafnia_less_silica_eV": -1.012, "slab_gap_eV": 1.44, "highest_filled_state_shares": {"Si": 0.01, "O": 0.94, "Hf": 0.02, "Zr": 0.03, "Ce": 0.01}, "lowest_empty_state_shares": {"Si": 0.0, "O": 0.03, "Hf": 0.0, "Zr": 0.0, "Ce": 0.96}, "threshold_shift_V": -1.07, "largest_force_left_eV_per_angstrom": 0.066, "dopants": {"Ce": {"effective_coordination_number": 4.8, "oxygen_bond_angstrom": 2.216, "share_of_its_oxygens_on_Si": 0.44, "share_of_its_oxygens_on_Hf": 0.19}, "Zr": {"effective_coordination_number": 5.25, "oxygen_bond_angstrom": 2.065, "share_of_its_oxygens_on_Si": 0.42, "share_of_its_oxygens_on_Hf": 0.32}}, "Si_O_Si_bridges": 41, "oxygens_on_one_Si": 14, "O_O_bonds": 0}, "structure_from_the_learned_potentials": {"cell_angstrom": [10.5, 10.5, 29.0], "elements": "Si Si Si O O Si O Si O O O O O Si O Si O Si O O O Si O O Si O O O O O Si Si Si O Si Si O Si O O O O Si O Si O O O O O Si Si O O O Si Si O O O Si O O Si O O O O O O O O Hf O O O Hf O O O O O O O O O O O Hf Hf O O O O Hf O Hf Hf Hf Hf Hf O O O O Hf O Hf O Hf Hf O O O O Hf O O Hf O Hf Hf Hf O O Hf Hf O Hf Hf O O O O Hf O O O O O O O O O O O O O Zr Ce Ce O O O Zr O O O O Zr Ce Ce O O O Zr O O", "tags": "100000100111101010100010000011111100110000011010001111111110111101101000122212212212222111111221112121211212122211211122211221112212212111221221111111111111111111111111", "positions_angstrom": [[5.259, 5.109, 11.217], [4.351, 6.326, 8.632], [2.448, 8.462, 7.783], [2.838, 4.144, 5.943], [7.627, 9.33, 5.085], [5.653, 1.527, 7.532], [5.042, 0.892, 8.846], [7.677, 0.293, 5.779], [6.146, 0.677, 6.213], [5.977, 0.771, 11.933], [8.702, 5.002, 11.977], [4.242, 5.969, 10.225], [1.603, 3.798, 15.487], [7.079, 5.138, 5.885], [8.997, 10.321, 11.779], [1.261, 4.443, 6.193], [1.485, 3.657, 10.189], [0.442, 7.311, 6.133], [4.498, 9.61, 10.554], [1.574, 8.473, 6.399], [0.241, 3.421, 5.391], [9.214, 2.897, 5.708], [6.593, 4.447, 10.402], [8.537, 1.519, 5.049], [8.112, 7.9, 5.715], [5.745, 7.101, 8.473], [7.882, 7.853, 7.336], [10.353, 6.924, 7.584], [9.34, 4.089, 9.722], [0.36, 1.598, 11.156], [0.087, 7.533, 9.105], [8.74, 9.997, 10.193], [8.136, 5.025, 10.472], [0.395, 6.122, 9.885], [7.291, 6.694, 8.325], [4.309, 4.074, 6.621], [9.156, 4.264, 16.272], [10.148, 8.226, 15.272], [3.362, 9.729, 8.131], [4.557, 2.524, 6.934], [8.149, 4.062, 5.324], [8.451, 0.153, 7.197], [8.473, 1.536, 8.066], [9.572, 8.683, 9.699], [3.802, 0.092, 9.453], [7.405, 5.312, 7.477], [1.468, 8.374, 9.064], [3.285, 7.091, 7.697], [7.002, 2.208, 8.135], [9.685, 7.836, 5.281], [6.22, 7.454, 13.057], [9.173, 10.292, 13.401], [8.096, 6.466, 9.698], [4.488, 4.102, 12.178], [2.586, 5.912, 18.144], [1.789, 10.16, 16.324], [6.017, 9.859, 11.143], [9.032, 0.964, 9.483], [7.559, 3.115, 13.622], [4.376, 4.826, 8.056], [1.829, 2.208, 10.931], [5.655, 0.318, 15.48], [7.146, 9.804, 9.952], [0.431, 4.563, 9.347], [0.984, 4.418, 7.812], [2.712, 1.141, 10.046], [4.854, 7.907, 13.765], [9.368, 2.627, 7.306], [8.941, 8.447, 16.326], [7.318, 6.586, 5.151], [1.026, 5.926, 5.555], [5.529, 4.662, 5.696], [1.199, 9.8, 19.778], [3.758, 6.294, 22.129], [6.245, 1.048, 23.888], [3.758, 9.794, 22.131], [6.565, 2.806, 19.837], [6.287, 6.294, 21.931], [1.04, 6.29, 21.952], [2.41, 4.512, 20.201], [6.244, 4.546, 23.885], [3.445, 1.04, 23.949], [7.619, 1.018, 20.048], [8.685, 8.042, 23.951], [0.999, 4.541, 23.908], [6.245, 8.051, 23.881], [9.014, 2.787, 22.137], [7.667, 4.584, 20.044], [6.428, 9.786, 19.822], [3.99, 7.865, 18.43], [0.996, 8.72, 16.043], [10.375, 4.548, 20.136], [2.357, 10.164, 17.893], [6.287, 9.801, 21.927], [2.296, 6.291, 23.532], [10.404, 7.978, 20.247], [1.231, 6.247, 19.766], [9.054, 4.548, 18.418], [10.132, 1.039, 22.432], [9.046, 1.105, 18.533], [7.538, 9.792, 23.516], [2.389, 8.055, 19.659], [1.041, 9.792, 21.951], [9.866, 1.212, 13.814], [10.126, 3.728, 13.831], [2.296, 2.79, 23.531], [5.102, 6.148, 18.405], [10.129, 4.539, 22.434], [7.677, 8.086, 19.984], [7.537, 6.292, 23.518], [2.296, 9.791, 23.532], [9.014, 9.79, 22.135], [5.109, 1.044, 20.293], [5.162, 4.497, 20.34], [6.289, 2.79, 21.929], [1.213, 2.785, 19.778], [5.168, 8.009, 20.26], [5.127, 2.761, 18.377], [7.537, 2.788, 23.518], [3.445, 8.041, 23.948], [4.876, 4.544, 22.412], [3.869, 4.418, 18.8], [6.587, 6.3, 19.805], [1.042, 2.786, 21.949], [3.76, 2.793, 22.133], [9.097, 8.027, 18.51], [3.83, 1.106, 18.681], [2.654, 2.798, 18.306], [4.875, 8.045, 22.41], [4.877, 1.044, 22.411], [6.121, 8.468, 16.496], [1.0, 8.043, 23.909], [8.683, 4.538, 23.949], [10.39, 1.112, 20.248], [10.13, 8.042, 22.434], [7.947, 6.295, 18.212], [2.408, 0.986, 20.086], [2.901, 5.744, 14.329], [1.001, 1.043, 23.909], [8.687, 1.038, 23.95], [10.342, 6.649, 14.947], [9.015, 6.291, 22.139], [3.444, 4.543, 23.946], [7.914, 2.85, 18.341], [4.458, 2.918, 14.759], [7.743, 9.869, 18.209], [7.417, 7.008, 14.069], [10.024, 9.015, 13.871], [4.558, 8.946, 15.384], [5.94, 1.76, 13.837], [8.538, 5.201, 14.329], [3.408, 7.736, 16.524], [0.912, 0.973, 16.134], [8.747, 1.149, 16.48], [10.303, 2.525, 15.653], [2.384, 2.505, 12.405], [7.742, 10.29, 14.12], [4.868, 9.796, 18.432], [6.037, 6.175, 12.123], [7.412, 9.972, 16.149], [9.366, 2.642, 12.145], [1.78, 5.968, 15.984], [6.585, 8.684, 12.085], [3.012, 10.235, 15.306], [10.433, 2.773, 18.142], [3.078, 3.81, 13.759], [10.482, 6.363, 18.149], [10.25, 9.802, 18.428]]}, "structure_after_r2SCAN": {"cell_angstrom": [10.5, 10.5, 29.0], "elements": "Si Si Si O O Si O Si O O O O O Si O Si O Si O O O Si O O Si O O O O O Si Si Si O Si Si O Si O O O O Si O Si O O O O O Si Si O O O Si Si O O O Si O O Si O O O O O O O O Hf O O O Hf O O O O O O O O O O O Hf Hf O O O O Hf O Hf Hf Hf Hf Hf O O O O Hf O Hf O Hf Hf O O O O Hf O O Hf O Hf Hf Hf O O Hf Hf O Hf Hf O O O O Hf O O O O O O O O O O O O O Zr Ce Ce O O O Zr O O O O Zr Ce Ce O O O Zr O O", "tags": "100000100111101010100010000011111100110000011010001111111110111101101000122212212212222111111221112121211212122211211122211221112212212111221221111111111111111111111111", "positions_angstrom": [[5.183, 4.999, 11.166], [4.351, 6.326, 8.632], [2.448, 8.462, 7.783], [2.838, 4.144, 5.943], [7.627, 9.33, 5.085], [5.653, 1.527, 7.532], [5.068, 0.873, 8.849], [7.677, 0.293, 5.779], [6.146, 0.677, 6.213], [6.054, 0.431, 12.01], [8.648, 4.836, 11.936], [4.258, 6.008, 10.232], [1.669, 3.484, 15.39], [7.079, 5.138, 5.885], [9.002, 10.176, 11.704], [1.261, 4.443, 6.193], [1.43, 3.582, 10.199], [0.442, 7.311, 6.133], [4.496, 9.512, 10.498], [1.574, 8.473, 6.399], [0.241, 3.421, 5.391], [9.214, 2.897, 5.708], [6.549, 4.445, 10.345], [8.537, 1.519, 5.049], [8.112, 7.9, 5.715], [5.745, 7.101, 8.473], [7.882, 7.853, 7.336], [10.353, 6.924, 7.584], [9.318, 4.047, 9.656], [0.339, 1.451, 11.033], [0.111, 7.489, 9.102], [8.718, 9.924, 10.117], [8.111, 4.957, 10.425], [0.393, 6.076, 9.885], [7.291, 6.694, 8.325], [4.309, 4.074, 6.621], [9.18, 3.841, 16.172], [10.283, 7.879, 15.072], [3.362, 9.729, 8.131], [4.557, 2.524, 6.934], [8.149, 4.062, 5.324], [8.451, 0.153, 7.197], [8.473, 1.536, 8.066], [9.575, 8.637, 9.635], [3.835, 0.059, 9.444], [7.405, 5.312, 7.477], [1.486, 8.336, 9.075], [3.285, 7.091, 7.697], [7.002, 2.208, 8.135], [9.685, 7.836, 5.281], [6.273, 7.251, 12.983], [9.227, 10.049, 13.308], [8.094, 6.427, 9.702], [4.299, 3.872, 11.862], [2.637, 5.454, 18.064], [1.869, 9.808, 16.228], [6.031, 9.617, 11.071], [8.981, 0.937, 9.488], [7.606, 2.822, 13.499], [4.376, 4.826, 8.056], [1.796, 2.112, 10.892], [5.837, -0.038, 15.635], [7.137, 9.718, 9.86], [0.414, 4.519, 9.34], [0.984, 4.418, 7.812], [2.753, 1.112, 10.027], [5.025, 7.946, 13.718], [9.368, 2.627, 7.306], [9.126, 7.992, 16.193], [7.318, 6.586, 5.151], [1.026, 5.926, 5.555], [5.529, 4.662, 5.696], [1.209, 9.308, 19.668], [3.758, 5.762, 21.996], [6.245, 0.515, 23.755], [3.758, 9.261, 21.997], [6.576, 2.276, 19.704], [6.287, 5.762, 21.798], [1.04, 5.758, 21.819], [2.427, 3.989, 20.067], [6.244, 4.013, 23.752], [3.446, 0.508, 23.816], [7.635, 0.497, 19.92], [8.685, 7.509, 23.818], [1.0, 4.008, 23.775], [6.245, 7.518, 23.748], [9.014, 2.255, 22.003], [7.679, 4.06, 19.92], [6.44, 9.267, 19.674], [3.971, 7.279, 18.402], [1.163, 8.365, 15.786], [10.388, 4.041, 20.009], [2.304, 9.703, 17.821], [6.287, 9.268, 21.794], [2.297, 5.759, 23.398], [10.388, 7.436, 20.115], [1.232, 5.731, 19.657], [9.071, 4.032, 18.311], [10.132, 0.506, 22.298], [9.08, 0.607, 18.418], [7.538, 9.26, 23.383], [2.377, 7.552, 19.596], [1.041, 9.26, 21.817], [9.885, 0.971, 13.736], [10.13, 3.498, 13.726], [2.296, 2.257, 23.398], [5.146, 5.603, 18.273], [10.129, 4.006, 22.301], [7.68, 7.578, 19.841], [7.538, 5.759, 23.385], [2.296, 9.259, 23.399], [9.014, 9.257, 22.001], [5.122, 0.492, 20.136], [5.168, 3.955, 20.204], [6.289, 2.258, 21.795], [1.246, 2.268, 19.653], [5.178, 7.48, 20.126], [5.149, 2.23, 18.235], [7.537, 2.256, 23.384], [3.445, 7.509, 23.814], [4.876, 4.011, 22.279], [3.89, 3.887, 18.673], [6.618, 5.775, 19.68], [1.042, 2.253, 21.816], [3.76, 2.26, 21.999], [9.137, 7.513, 18.394], [3.845, 0.576, 18.54], [2.674, 2.272, 18.181], [4.875, 7.513, 22.277], [4.877, 0.511, 22.278], [6.347, 7.95, 16.313], [1.001, 7.51, 23.775], [8.684, 4.006, 23.816], [10.409, 0.607, 20.106], [10.13, 7.509, 22.3], [7.984, 5.783, 18.094], [2.442, 0.481, 19.979], [2.992, 5.46, 14.244], [1.001, 0.51, 23.775], [8.687, 0.505, 23.817], [10.443, 6.309, 14.716], [9.015, 5.758, 22.006], [3.444, 4.01, 23.813], [7.934, 2.338, 18.214], [4.632, 2.68, 14.57], [7.792, 9.374, 18.089], [7.567, 6.854, 13.891], [10.094, 8.763, 13.73], [4.681, 8.599, 15.507], [6.107, 1.325, 13.969], [8.555, 4.939, 14.253], [3.489, 7.283, 16.458], [0.96, 0.583, 15.978], [8.84, 0.687, 16.358], [10.378, 2.176, 15.546], [2.248, 2.303, 12.414], [7.788, 9.953, 14.007], [4.864, 9.225, 18.237], [5.831, 5.829, 12.385], [7.592, 9.477, 16.037], [9.327, 2.435, 12.055], [1.828, 5.614, 15.893], [6.581, 8.263, 11.761], [3.232, 10.019, 15.435], [10.466, 2.297, 18.006], [3.206, 3.571, 13.606], [10.535, 5.878, 18.001], [10.275, 9.288, 18.31]]}, "run_times": ["melt and quench of 2 cells with the learned potential PET-MAD, 64 runs (168 atoms): 3,961 to 6,236 s each on 4 vCPUs (AMD EPYC, Intel Xeon).", "r²SCAN relaxation, 126 runs (168 atoms): 419 to 7,261 s each on 16 vCPUs (AMD EPYC, Intel Xeon).", "HSE06 single point, 4 runs (168 atoms): 572 to 2,660 s each on 16 vCPUs (AMD EPYC, Intel Xeon).", "r²SCAN relaxation, with no result as it passed its time limit: 21,604 s on 16 vCPUs (AMD EPYC)."]}